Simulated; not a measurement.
{"formula": "Hf(CN2)2", "space_group": "Pbcn", "property": "band gap", "method": {"name": "HSE06, without phonons or spin–orbit coupling, but for the values that name the coupling", "program": "dft", "known_error": "In our tests on 150 semiconductors to which it gave 1 to 4 eV, HSE06 missed the measured gap by 0.3 eV on average, and was up to about 1 eV too narrow in ionic ones."}, "notes": ["The change that spin–orbit coupling makes to the gap is from HSE06 made self-consistent with it."], "values": {"band_gap_eV": 3.86, "gap_type": "direct", "valence_top_at": "Γ", "conduction_bottom_at": "Γ", "least_direct_gap_eV": 3.86, "band_gap_with_spin_orbit_eV": 3.86, "least_direct_gap_with_spin_orbit_eV": 3.86}, "structure": {"cell": {"a": 9.234, "b": 8.236, "c": 5.945}, "sites": [["Hf", "4c", 0, 0.1135, 0.25], ["C", "8d", 0.2353, 0.1449, 0.6118], ["N", "8d", 0.1208, 0.0744, 0.5607], ["N", "8d", 0.1546, 0.2872, 0.1579]], "relaxed_in": "r²SCAN", "starting_structure": "a calculated one from the Open Quantum Materials Database"}, "ground_state": {"method": "r²SCAN", "program": "dft", "energy_above_hull_meV_per_atom": 25, "band_gap_eV": 3.11, "band_gap_with_spin_orbit_eV": 3.11, "magnetic_order": "none"}, "run_times": {"this_property": ["HSE06 single point with band energies (28 atoms, 18 k-points, bands at 1 k-point): 24 s on 16 vCPUs (AMD EPYC).", "HSE06 single point (28 atoms, 12 k-points): 11 s on 16 vCPUs (AMD EPYC).", "HSE06+SOC single point (28 atoms, 12 k-points): 89 s on 16 vCPUs (AMD EPYC).", "Together these used 33 vCPU-minutes."]}}